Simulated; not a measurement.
{"fragment": "MoO(OH)F2", "formula": "MoHO2F2", "face": "Mo(110)", "about": "Part of a network of reactions for the thermal atomic layer deposition of Mo on itself. The slab was cut from the crystal at rev-vdW-DF2's lattice (a = 3.149 Å), and is 6.7 Å thick, with its lowest 50% of atoms held. In rev-vdW-DF2's tests of this slab with Cl, CO and an adatom, a finer k-mesh than the energies' moved an energy of adsorption by up to 0.03 eV (1.5%), a wider cell (where the site was the same) by 0.02 eV (0.8%), and more held layers by 0.02 eV (0.9%), where the percentages are of those energies' mean size. ", "method": "Plane-wave PAW DFT. rev-vdW-DF2 made the structures and vibrations, from starts that learned potentials proposed, and r²SCAN+rVV10, optB88-vdW and RPBE are single points on those structures. optB88-vdW is close kin to rev-vdW-DF2, so their agreement shows little, and RPBE has no dispersion, so it binds large fragments too weakly. A star marks what is adsorbed. Each fragment is alone in its cell on a clean face, where a film that grows is crowded and rough. Energies are electronic, with no zero-point energy unless they say so. The slab is Mo64, with its lowest 32 atoms held, in a cell of 1.12 nm² by 22.5 Å, with a dipole correction. Its k-mesh is 2×2 shifted for structures and 3×3 for energies, which are extrapolated from a Gaussian smearing of 0.2 eV. Each energy had a search for lower electronic states. rev-vdW-DF2's also tested for a magnet, and the other methods have spin only where it found one. Free molecules and solids were relaxed in rev-vdW-DF2 too, in cells and meshes of their own, and each method has one cutoff for them and the slab. Atoms count as bonded within 1.22 times the sum of their covalent radii plus 0.1 Å, and hollows of different stacking aren't told apart. Wavenumbers are with the slab held still, so by the reduced mass the stretch of a bond to one of its atoms is too low, by up to about half where that atom is much the lighter.", "search": "The learned potential PET-MAD relaxed 112 starts, which were made by docking it at random sites. It then tried 96 changes to the lowest. Another learned potential relaxed 144 more starts. DFT relaxed 5 of the proposed structures.", "known_errors": ["Against 9 binding energies of H, O and small molecules on Ru, Rh and Ir, derived from measurements, the mean absolute error was 0.33 eV (29% of the mean size) in rev-vdW-DF2, 0.49 (43%) in r²SCAN+rVV10, 0.33 (29%) in optB88-vdW and 0.29 (25%) in RPBE. In rev-vdW-DF2, all of them were too strong. RPBE's error is mostly that of NH₃ and two alkanes, which it binds too weakly or not at all. In rev-vdW-DF2, 7 differences between them of over 0.2 eV (0.61 on average) were 25% off, and 100% had the right sign. So rev-vdW-DF2 missed our pass mark (0.2 eV and 25%, with differences under 50% off and 85% right in sign). Trends between faces are barely tested. No measured case had a halogen, a precursor or a large ligand, or was on Mo or a compound.", "In all 26 whole reactions that were checked against tabulated enthalpies (of metal halides, carbonyls and RuO₄), all four methods put the way from the gaseous precursor to the film too far uphill, by a mean 1.6 to 1.9 eV a molecule (47% to 57% of the mean size). Their spread doesn't show this error, and how it's shared among the steps is unknown.", "A random 75 early fragments were searched again, about three times as hard and from another seed. In rev-vdW-DF2 that found a state over 0.1 eV lower (3% of a mean formation energy) in 6 of them, by at most 0.8 eV. The larger ones among them had had about 50 to 65 starts on PET-MAD, where later ones have 112."], "first_starts_that_became_something_else_on_PET-MAD": {"MoO(OH)F* + F*": 15, "MoOF2* + OH*": 3, "Mo(OH)F2* + O*": 3, "MoOF* + OH* + F*": 2}, "formation_energy_eV": {"reaction": "Mo(solid) + 2 HF(g) + 2 H2O(g) → MoO(OH)F2* + 2.5 H2(g)", "rev-vdW-DF2": -4.18, "r²SCAN+rVV10": -4.53, "optB88-vdW": -4.57, "RPBE": -2.84, "range": "1.73 eV, 43% of their mean size (0.39 eV without RPBE)", "signs": "agree"}, "in_rev-vdW-DF2": {"bonded": "Mo to 4 Mo; F to 1 Mo; O to 1 Mo; O to 3 Mo", "bonds_to_the_slab_Å": {"Mo1–Mo(s)": [2.5, 2.75, 2.78, 3.1], "F3–Mo(s)": [2.21], "O4–Mo(s)": [2.09], "O6–Mo(s)": [2.05, 2.14, 2.17]}, "own_bonds_Å": {"Mo1–F2": 1.91, "Mo1–F3": 2.07, "Mo1–O4": 2.11, "O4–H5": 0.98, "Mo1–O6": 2.11}, "bader_charge_e": -1.67, "bader_charges_e": {"Mo1": 1.33, "F2": -0.64, "F3": -0.69, "O4": -1.13, "H5": 0.57, "O6": -1.11}, "work_function_eV": {"clean": 4.84, "with_it": 5.14}, "d_band_centre_of_the_bonded_atoms_when_clean_eV": -0.21, "largest_move_of_a_slab_atom_Å": 0.22, "wavenumbers_cm-1": "84 88 120 150 183 216 225 240 335 383 397 446 462 506 581 660 826 3542", "poses_and_their_eV_above_it_on_the_structures_mesh": [["Mo to 4 Mo; F to 1 Mo; O to 1 Mo; O to 3 Mo", 0.0], ["Mo to 3 Mo; F to 1 Mo; O to 2 Mo; O to 3 Mo", 0.0], ["Mo to 3 Mo; F to 1 Mo; O to 2 Mo; O to 3 Mo", 0.14], ["Mo to 4 Mo; F to 1 Mo; O to 2 Mo; O to 1 Mo", 0.2], ["Mo to 3 Mo; F to 2 Mo; O to 1 Mo; O to 3 Mo", 0.26]], "structure_Å": "Mo1 0.00 0.00 2.02; F2 -0.33 -1.21 3.46; F3 -1.87 0.83 2.31; O4 1.87 -0.93 2.25; H5 1.71 -1.69 2.86; O6 0.05 1.99 1.32; Mo(s) -1.63 1.26 0.16; Mo(s) -0.65 -1.35 0.02; Mo(s) 1.36 1.21 -0.04; Mo(s) 2.13 -1.34 0.22; Mo(s) 0.22 3.74 0.10"}, "run_times": ["a search for a fragment's poses with the learned potential PET-MAD (70 atoms): 404 s on 16 vCPUs (AMD EPYC).", "relaxations with a learned potential, and not DFT (70 atoms): 10 s on one shared H100.", "rev-vdW-DF2 relaxation of a slab, 6 runs (64 to 70 atoms): 29 to 189 s each on 16 vCPUs (AMD EPYC).", "rev-vdW-DF2 single point on a slab, with a search for lower electronic states, 4 runs (64 to 70 atoms): 19 to 372 s each on 16 vCPUs (AMD EPYC).", "r²SCAN+rVV10 single point on a slab, with a search for lower electronic states, 2 runs (64 to 70 atoms): 123 to 178 s each on 16 vCPUs (AMD EPYC).", "optB88-vdW single point on a slab, with a search for lower electronic states, 2 runs (64 to 70 atoms): 37 to 60 s each on 16 vCPUs (AMD EPYC).", "RPBE single point on a slab, with a search for lower electronic states, 2 runs (64 to 70 atoms): 32 to 57 s each on 16 vCPUs (AMD EPYC).", "rev-vdW-DF2 force constants of an adsorbate by finite differences in the DFT code (70 atoms): 628 s on 16 vCPUs (AMD EPYC)."]}